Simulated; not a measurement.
{"formula": "GaAl3Sb4", "space_group": "P-43m", "property": "point defect", "of": {"defect": "C on Sb's site"}, "method": {"name": "r²SCAN+rVV10 supercell at one k-point, searched from several starting structures in PBEsol, corrected for its size, and set against HSE06's band edges", "program": "VASP 6.6.1, with our DFT code for the band edges and the permittivity, and pydefect 0.10.1 for the correction", "known_error": "Twenty-four acceptors' levels were 0.26 eV from measured ones on average, and mostly too deep; formation energies were 0.5 eV off for Schottky and Frenkel pairs, nearly all in halides, and a like calculation of neutral oxygen vacancies was 0.8 eV off."}, "notes": ["Charges from +1 to −1 were calculated, in a supercell of 48 atoms whose images lie 10.6 Å apart. There, at one mean-value k-point, away from Γ, VASP relaxed eight defect structures with PBEsol, and then, with r²SCAN+rVV10, the best at each charge that the defect held. A relaxation stops, often at its first step in the second functional, once it is predicted to gain under 4 meV more in the first or 8 meV in the second, and that gain is counted. One that runs out of steps may have up to 50 meV left. The size correction (after Kumagai and Oba) uses a static permittivity of 12.5.", "Only the nearest neighbours are listed, so longer bonds may be left out.", "The remaining notes are on the crystal's structure and ground state.", "Without spin–orbit coupling, a narrow gap in r²SCAN+rVV10 of a compound of Sb, Te, Hg or Tl can be too wide as well as too narrow.", "With spin–orbit coupling a gap in r²SCAN+rVV10 is usually too narrow, so it needn't be nearer the real one than the gap without."], "caution": "Some of these results are doubtful; see the notes after them.", "structure": {"cell": {"a": 6.146}, "sites": [["Ga", "1a", 0, 0, 0], ["Al", "3c", 0, 0.5, 0.5], ["Sb", "4e", 0.2494, 0.2494, 0.2494]], "relaxed_in": "r²SCAN+rVV10", "starting_structure": "an ordered model of a disordered alloy, made by putting other elements into a structure from the Materials Project or the Crystallography Open Database and relaxing it with the learned potential PET-OMat"}, "values": {"host_band_gap_eV": 1.12, "stable_charges": [0, -1], "transition_levels": [{"charges": "0/-1", "above_valence_band_eV": 0.04, "below_conduction_band_eV": 1.08, "kind": "shallow acceptor"}], "formation_energy_with_fermi_level_at_valence_band_top_eV": {"0": 2.32, "-1": 2.37}, "formation_energy_with_fermi_level_in_mid_gap_eV": 1.8, "growth_for_these_energies": {"favours_the_defect": "most", "chemical_potentials_from_elements_at_0_K_eV": {"C": 0.0, "Sb": -0.08}, "in_equilibrium_with": ["elemental C", "solid GaSb from the Materials Project", "solid Al₄C₃ from the Materials Project"]}}, "ground_state": {"method": "r²SCAN+rVV10", "program": "our DFT code", "energy_above_hull_meV_per_atom": 2, "magnetic_order": "none"}, "notes_on_the_results": {"notes": ["Aligned by the mean electrostatic potential, HSE06's valence-band top lies 0.19 eV below r²SCAN+rVV10's, and its conduction-band bottom 0.18 eV above r²SCAN+rVV10's, whose gap is 0.75 eV with the supercell's settings. These values leave out spin–orbit coupling, which narrows the ground state's gap by 0.21 eV. Unless it is said below, a deep level stays put while those edges move, so its depth changes by that edge's shift.", "The level (0/−1) is shallow: no deeper state of its hole was found by a search that began in PBEsol, and a hydrogen-like model with a calculated band mass of 0.48 free-electron masses binds it by roughly 0.042 eV.", "At a charge of −1, it has 3 Al at 2.03 Å and 1 Ga at 2.09 Å, where Sb had 1 Ga at 2.65 Å and 3 Al at 2.66 Å.", "These energies put the crystal 2 meV per atom above its competing phases of other formulas, which is within the functional's error, so it is taken as level with them, which narrows the chemical potentials' range or fixes them.", "With the Fermi level at the valence-band top, the formation energy is 4.94 eV at a charge of +1. By these runs that charge is never stable, and in a larger cell the defect may not keep it."]}, "run_times": {"this_property": ["Our DFT code, r²SCAN single point, 2 runs (8 atoms): 5 s (54 k-points) and 8 s (256 k-points) on 4 vCPUs (AMD EPYC).", "Our DFT code, r²SCAN single point with band energies, 3 runs (8 atoms, 5×5×5 k-mesh): from 6 s (bands at 4 k-points) to 11 s (bands at 36 k-points) on 4 vCPUs (AMD EPYC), summing to 23 s.", "Our DFT code, HSE06 single point (8 atoms, 54 k-points): 17 s on 16 vCPUs (AMD EPYC).", "Our DFT code, r²SCAN DFPT Γ-point phonons, permittivity and Born charges with their ground state (8 atoms, 5×5×5 k-mesh, 7×7×7 k-mesh for the density and further k-points of its own for the field's response): 27 s on 16 vCPUs (AMD EPYC).", "pydefect, finite-size charge corrections, 7 runs: 2 to 3 s each on 4 vCPUs (AMD EPYC), summing to 18 s.", "Its runs, timed or not, include those on the perfect crystal, and any on an element, but not those behind its hull of competing phases."]}}